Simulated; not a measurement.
{"formula": "Rb2Li2US4", "space_group": "C2/m", "property": "relaxed structure and formation energy", "method": {"name": "r²SCAN+rVV10", "program": "dft", "known_error": "On compounds of Pa to Cm in our tests, with or without rVV10, it missed over 50 measured formation enthalpies by 0.07 to 0.08 eV per atom and 147 volumes by 2.2% on average. Its competing phases and elements may have used any of our builds. Put on one zero, their energies agreed within 0.13 meV per atom in nine of ten, but about one magnetic run in fifty ended in another state."}, "notes": ["A learned potential took the relaxation's first steps, and DFT finished it. No distortion of lower symmetry was looked for, except any that an order of spins or orbitals brings, so the crystal may be unstable against one.", "The values with spin–orbit coupling rest on a further run, with no atom moved and the spins started along c. All the others leave it out. With Pa to Cm we haven't tested the coupling's effect on the formation energy against measurement, and it can differ much between functionals and between programs.", "The hull is built from a list of measured and predicted phases of these elements, in the same method. Most of those were relaxed by a learned potential and then loosely by DFT, which in a few left the potential's cell as it was.", "In our tests the cohesive energies of Th to Cm missed by up to 1 eV per atom.", "A label such as S1 counts that element's sites, in the structure's order.", "The formation energy is relative to bcc Rb, bcc Li, α-U and orthorhombic S₈.", "Our list of phases has no other structure of this formula, so none was compared.", "A partly filled 5f shell has several states in r²SCAN, and a calculation can end in one that is up to 0.1 eV per atom above the lowest, with another gap and another ranking of the magnetic orders.", "The moments on uranium are the spins alone, without the orbital moment, which opposes the spin and is usually as large or larger. The real moments on uranium, and their order, may be quite different, or they may vanish.", "Uranium has no stable isotope, so this crystal is radioactive.", "With spin–orbit coupling a gap in r²SCAN+rVV10 is usually too narrow, so it needn't be nearer the real one than the gap without.", "r²SCAN+rVV10 can choose the wrong magnetic order, or give one to a crystal that really has none."], "structure": {"cell": {"a": 14.838, "b": 4.121, "c": 7.611, "beta": 109.72}, "sites": [["Rb", "4i", 0.1376, 0, 0.5626], ["Li", "4i", 0.3182, 0, 0.0128], ["U", "2a", 0, 0, 0], ["S", "4i", 0.1927, 0, 0.1587], ["S", "4i", 0.4823, 0, 0.2259]], "relaxed_in": "r²SCAN+rVV10", "before_relaxation": {"source": "a calculated one from the Alexandria database", "space_group": "C2/m", "cell": {"a": 14.977, "b": 4.126, "c": 7.734, "beta": 109.6}, "sites": [["Rb", "4i", 0.1383, 0, 0.5634], ["Li", "4i", 0.3186, 0, 0.0133], ["U", "2a", 0, 0, 0], ["S", "4i", 0.1914, 0, 0.1568], ["S", "4i", 0.4827, 0, 0.221]]}}, "values": {"formation_energy_eV_per_atom": -1.669, "energy_above_hull_meV_per_atom": 0, "cohesive_energy_eV_per_atom": 4.25, "band_gap_eV": 0.99, "gap_is_direct": true, "least_direct_gap_eV": 0.99, "density_g_per_cm3": 4.18, "volume_Å3_per_atom": 24.34, "magnetic_order": "antiferromagnetic", "kind_of_order_is_decided_in_this_method": true, "net_moment_μB_per_formula_unit": 0.0, "formation_energy_with_spin_orbit_eV_per_atom": -1.671, "band_gap_with_spin_orbit_eV": 0.81, "dimensions_of_bonding": 3, "is_polar": false, "nearest_neighbours_Å": {"Li–S": 2.42, "U–S": 2.7, "Rb–S": 3.39}, "neighbours": {"Rb": "7 S at 3.39 to 3.48 Å", "Li": "4 S (2 at 2.42, 1 at 2.43 and 1 at 2.47 Å) [LiS₄ tetrahedron, angles 103 to 117°]", "U": "6 S (2 at 2.70 and 4 at 2.75 Å) [US₆ octahedron, angles 83 to 97°]", "S1": "3 Li (2 at 2.42 and 1 at 2.47 Å), 1 U at 2.70 Å and 3 Rb (2 at 3.39 and 1 at 3.44 Å)", "S2": "1 Li at 2.43 Å, 2 U at 2.75 Å and 4 Rb (2 at 3.46 and 2 at 3.48 Å)"}, "shortest_distances_of_other_pairs_Å": {"Li–Li": 2.85, "Li–U": 3.42, "Rb–Li": 3.57, "Rb–Rb": 3.87}, "lowest_mixture_of_other_formulas": [{"formula": "Rb2US3", "space_group": "C2/m", "share_of_atoms": 0.667, "formation_energy_eV_per_atom": -1.705, "structure_is_by_analogy": true}, {"formula": "Li2S", "space_group": "Fm-3m", "share_of_atoms": 0.333, "formation_energy_eV_per_atom": -1.511, "structure_is_from": "the Materials Project"}], "energy_above_that_mixture_meV_per_atom": -29}, "notes_on_the_results": {"notes": ["Through its 4 S, Li shares edges with 2 Li and 2 U, and corners with 2 Li (Li–S–Li 117°) and 1 U. Through its 6 S, U shares edges with 4 Li and 2 U, and corners with 2 Li. That count leaves out Rb.", "The relaxed crystal is itself among the listed phases, one from Alexandria.", "Its gap is called direct or indirect in the zone of the magnetic cell, which is 4 times as large as the crystal's primitive cell and folds its bands. r²SCAN puts the filled 5f levels of uranium too high and the empty ones too low, so the real gap may be much wider than r²SCAN's."]}, "run_times": {"relaxation_and_ground_state": ["The learned potential PET-OMat, first guess at the structure, which DFT may not use (9 atoms): 11 s on 4 vCPUs (AMD EPYC).", "r²SCAN+rVV10 single point, 8 runs (9 atoms): from 8 s (60 k-points, light settings) to 16 s (72 k-points, spin-polarised, light settings) on 4 vCPUs, summing to 1.9 min.", "r²SCAN+rVV10 single point, 13 runs (spin-polarised): from 6 s (18 atoms, 36 k-points, light settings) to 79 s (36 atoms, 50 k-points) on 16 vCPUs, summing to 5.2 min.", "r²SCAN+rVV10 relaxation (9 atoms, 96 k-points, spin-polarised, 6 steps): 2.2 min on 16 vCPUs (AMD EPYC).", "r²SCAN+rVV10 relaxation, 2 runs (36 atoms, spin-polarised): 12 min (50 k-points, 2 steps) and 24 min (24 k-points, 4 steps) on 32 vCPUs.", "r²SCAN+rVV10 relaxation, with its SCF unconverged, 2 runs (36 atoms, spin-polarised): 6.5 min (24 k-points) and 11 min (50 k-points) on 16 vCPUs (AMD EPYC).", "r²SCAN+rVV10 single point, 2 runs (36 atoms, 50 k-points, spin-polarised): 10 to 15 min each on 32 vCPUs (AMD EPYC).", "r²SCAN+rVV10 single point with band energies, 3 runs (36 atoms, spin-polarised): from 43 s (18 k-points, bands at 16 k-points) to 2.6 min (50 k-points, bands at 131 k-points) on 16 vCPUs (AMD EPYC), summing to 4.9 min.", "r²SCAN+rVV10+SOC single point with band energies, 2 runs (36 atoms, 18 k-points): 2.7 min (bands at 16 k-points) and 5.7 min (with a search for the band edges over many further k-points) on 16 vCPUs.", "Together these used 43 vCPU-hours."]}}